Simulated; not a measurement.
{"material": "AlN with O on 6.25% of the anion sites and compensating vacancies on 2.08% of the cation sites, as a (0001) film at +2% biaxial strain", "wanted": "its permittivity, stiffness and piezoelectric constants", "series": ["AlN with 3 O on anion sites and 1 cation vacancy, in a cell of 48 formula units, as a film: the strain changes"], "method": "Plane-wave PAW DFT in our DFT code, at 0 K, in a neutral periodic cell of 48 formula units, Al47N45O3, with a smooth cutoff centred at 570 eV (510 in HSE06). Structures were searched with the learned potential PET-MAD, and relaxed on the forces of r²SCAN+rVV10. Vacancies and guest anions are on the lowest sites that a search of the stress-free phase found. The film is a bulk cell with no surfaces, whose plane is held at this strain from the same composition's stress-free wurtzite phase (positive is tensile). Its height is free. Values in r²SCAN, PBEsol and LDA are each relaxed again in that functional, on its own lattice. Gaps are between the last filled and the first empty level on four k-points that include Γ, after a search for lower electronic states, and HSE06's are on the r²SCAN+rVV10 structures. Optical permittivities and Born charges are by perturbation theory, on k-points that our DFT code refines. The ions' harmonic response, the stiffness and the Berry phases are by finite differences on the k-point (¼, ¼, ¼).", "definitions": "Permittivities are relative and at fixed strain, stiffnesses are at fixed field, and piezoelectric constants are the proper ones. All are those of one domain, with no part from moving walls, hopping defects or a change of phase. Axis 3 is c, from a cation to the anion that it bonds along c, and the tensors are averaged about it. d33f = e33/C33 and e31f = e31 − e33·C13/C33 are a clamped film's, kt² = e33²/(e33² + ε₀·ε33·C33), and the sound speed is the longitudinal one at open circuit. Stiffnesses are the slopes of the stress in the strained state, and C13 is that of σ3. The effective polar frequency is that at which one vibration with all the Born charges' strength would give the ions' part of the permittivity. The shifts are means along axis 3, for a field or a strain along it, and linearity is tested only there. Coordinations are Hoppe's effective ones.", "known_errors": ["Mean errors of r²SCAN+rVV10 against measurements at room temperature, with marks that were set beforehand: undoped wurtzites' stiffness, 5% on 15 values (mark 10%); undoped wurtzites' piezoelectric constants, 17% on 6 values (mark 20%); undoped wurtzites' static permittivity, 8% on 5 values (mark 15%); AlScN's stiffness, 5% on 14 values (mark 10%) and 8% on 6 changes with doping (mark 50%); AlScN's piezoelectric constants e, 10% on 11 values (mark 20%) and 22% on 2 changes with doping (mark 50%); AlScN's piezoelectric constants d, 13% on 7 values (mark 30%); d33 in wurtzite alloys other than AlScN, 57% on 4 values (mark 30%), which misses; their gain in d33, 37% on 6 changes with doping (mark 50%); AlN alloys' coupling, 36% on 7 values (mark 30%) and 65% on 2 changes with doping (mark 50%), which misses; AlN alloys' sound speed, 6% on 5 values (mark 7%) and 20% on 3 changes with doping (mark 50%); AlN alloys' static permittivity, 19% on 8 values (mark 20%); wurtzites' optical permittivity, 12% on 11 values (mark 10%) and 37% on 5 changes with doping (mark 50%), which misses.", "For AlN and its alloys alone, the sizes were off by these amounts: static permittivity −35 to +15% (9 values); constants e −13 to +24% (14 values); constants d −22 to +28% (9 values); coupling −4 to +94% (7 values); stiffness −16 to +14% (19 values); optical permittivity −6 to −3% (3 values).", "Most alloys' measured values are films' or resonators', and laboratories differ by up to about half, so that error may not all be the method's. Strained films, GaN's piezoelectric constants and hosts other than AlN, GaN and ZnO weren't checked against measurements.", "Against denser k-meshes, in three alloys, the semilocal permittivities, stiffnesses and e33 moved by 0.2% at most, and the shears' e by under 2%.", "In 8 polar cells VASP, along our DFT code's patterns of shifts, differed on average by 12.6% in the ions' part of ε33, 1.2% in e33 and 0.3% in C33.", "In 12 nitride alloys, the standard deviation between two or three quasi-random arrangements was 0 to 8% in e33, 1 to 12% in d33f and 0 to 5% in ε33."], "phases": {"wurtzite": {"static_permittivity_33": {"r²SCAN+rVV10": 9.76, "r²SCAN": 9.79, "PBEsol": 10.64, "LDA": 10.35}, "static_permittivity_11": {"r²SCAN+rVV10": 7.88, "r²SCAN": 7.91, "PBEsol": 8.37, "LDA": 8.16}, "optical_permittivity_33": {"r²SCAN+rVV10": 4.28, "r²SCAN": 4.26, "PBEsol": 4.66, "LDA": 4.56}, "optical_permittivity_11": {"r²SCAN+rVV10": 4.14, "r²SCAN": 4.13, "PBEsol": 4.49, "LDA": 4.39}, "e33_C_per_m2": {"r²SCAN+rVV10": 1.88, "r²SCAN": 1.83, "PBEsol": 2.0, "LDA": 2.06}, "e31_C_per_m2": {"r²SCAN+rVV10": -0.56, "r²SCAN": -0.54, "PBEsol": -0.63, "LDA": -0.65}, "e15_C_per_m2": {"r²SCAN+rVV10": -0.2, "r²SCAN": -0.18, "PBEsol": -0.22, "LDA": -0.24}, "d33f_pm_per_V": {"r²SCAN+rVV10": 6.14, "r²SCAN": 5.95, "PBEsol": 7.18, "LDA": 7.1}, "e31f_C_per_m2": {"r²SCAN+rVV10": -1.2, "r²SCAN": -1.15, "PBEsol": -1.37, "LDA": -1.43}, "thickness_coupling_kt2_percent": {"r²SCAN+rVV10": 11.8, "r²SCAN": 11.2, "PBEsol": 13.2, "LDA": 13.7}, "C33_GPa": {"r²SCAN+rVV10": 307, "r²SCAN": 308, "PBEsol": 278, "LDA": 290}, "C11_GPa": {"r²SCAN+rVV10": 356, "r²SCAN": 354, "PBEsol": 329, "LDA": 345}, "C12_GPa": {"r²SCAN+rVV10": 108, "r²SCAN": 105, "PBEsol": 105, "LDA": 111}, "C13_GPa": {"r²SCAN+rVV10": 104, "r²SCAN": 102, "PBEsol": 104, "LDA": 109}, "C44_GPa": {"r²SCAN+rVV10": 124, "r²SCAN": 124, "PBEsol": 114, "LDA": 118}, "sound_speed_along_c_km_per_s": {"r²SCAN+rVV10": 10.48, "r²SCAN": 10.48, "PBEsol": 10.09, "LDA": 10.22}, "gap_eV": {"r²SCAN+rVV10": 3.66, "r²SCAN": 3.67, "PBEsol": 2.99, "LDA": 3.26, "HSE06": 4.4}, "lattice_constants_A": {"r²SCAN+rVV10": [3.166, 4.901], "r²SCAN": [3.17, 4.909], "PBEsol": [3.176, 4.905], "LDA": [3.151, 4.866]}, "what_explains_them_in_r²SCAN+rVV10": {"c_over_a": 1.548, "mean_u": 0.3884, "least_and_most_buckling_of_a_column_A": [0.36, 0.58], "volume_per_cation_site_A3": 21.27, "density_g_per_cm3": 3.166, "by_element": {"Al": {"coordination": 4.0, "bond_A": 1.901, "bader_charge_e": 2.5, "born_charge_11_33_e": [2.54, 2.71], "shift_against_N_pm_per_MV_per_cm": 0.25, "shift_against_N_pm_per_percent_of_strain": 1.08}, "N": {"coordination": 4.0, "bond_A": 1.905, "bader_charge_e": -2.5, "born_charge_11_33_e": [-2.52, -2.65]}, "O": {"coordination": 3.0, "bond_A": 1.83, "bader_charge_e": -1.76, "born_charge_11_33_e": [-2.01, -2.57], "shift_against_N_pm_per_MV_per_cm": 0.03, "shift_against_N_pm_per_percent_of_strain": -0.32}}, "mean_stress_in_the_plane_GPa": 8.5, "vacancies'_and_guest_anions'_sites": [{"what": "cation vacancy", "bonded_sites": ["N", "O", "O", "O"]}, {"what": "O", "bonded_sites": ["Al", "Al", "Al", "vacancy"], "nearest_vacancy_A": 1.9}, {"what": "O", "bonded_sites": ["Al", "Al", "Al", "vacancy"], "nearest_vacancy_A": 1.9}, {"what": "O", "bonded_sites": ["Al", "Al", "Al", "vacancy"], "nearest_vacancy_A": 1.9}], "effective_polar_frequency_11_33_per_cm": [647, 569], "ions'_part_of_the_permittivity_33": {"linear": 5.48, "between fields of ±1 MV/cm": 5.49}, "with_the_ions_clamped": {"e33_C_per_m2": -0.32, "C33_GPa": 421}, "ions'_part_of_e33_C_per_m2": {"linear": 2.2, "between strains of ±0.5%": 2.2}}}}, "changes": {"from": "AlN with O on 6.25% of the anion sites and compensating vacancies on 2.08% of the cation sites, as a (0001) film at 0% biaxial strain", "the wurtzite phase's static permittivity along c": {"r²SCAN+rVV10": 0.57, "r²SCAN": 0.56, "PBEsol": 0.75, "LDA": 0.72, "methods_agree_on_the_sign": "yes"}, "the wurtzite phase's e33, in C/m²": {"r²SCAN+rVV10": 0.41, "r²SCAN": 0.4, "PBEsol": 0.45, "LDA": 0.45, "methods_agree_on_the_sign": "yes"}, "the wurtzite phase's d33 with its plane clamped, in pm/V": {"r²SCAN+rVV10": 2.1, "r²SCAN": 2.03, "PBEsol": 2.55, "LDA": 2.51, "methods_agree_on_the_sign": "yes"}, "the wurtzite phase's thickness coupling kt², in %": {"r²SCAN+rVV10": 5.0, "r²SCAN": 4.8, "PBEsol": 5.6, "LDA": 5.7, "methods_agree_on_the_sign": "yes"}, "the wurtzite phase's C33, in GPa": {"r²SCAN+rVV10": -58, "r²SCAN": -57, "PBEsol": -57, "LDA": -61, "methods_agree_on_the_sign": "yes"}}, "r²SCAN+rVV10_structure_of_the_wurtzite_phase": {"cell_A": [[9.498, 0.0, 0.0], [0.0, 10.967, 0.0], [0.0, 0.0, 9.801]], "fractional_positions": {"Al": "0.0000 0.0002 0.9998; 0.1668 0.2497 0.0001; 0.0000 0.1664 0.2499; 0.1664 0.4168 0.2496; 0.0000 0.0000 0.5009; 0.1662 0.2505 0.5003; 0.0000 0.1670 0.7503; 0.1656 0.4170 0.7507; 0.0000 0.5008 0.0001; 0.1682 0.7509 0.9991; 0.0000 0.6673 0.2493; 0.1664 0.9169 0.2509; 0.0000 0.5004 0.4997; 0.1667 0.7501 0.4995; 0.0000 0.6683 0.7499; 0.1656 0.9179 0.7505; 0.3373 0.9981 0.0018; 0.5000 0.2481 0.9994; 0.3328 0.1670 0.2511; 0.5000 0.4164 0.2496; 0.3326 0.0005 0.4987; 0.5000 0.2499 0.4996; 0.3310 0.1679 0.7501; 0.5000 0.4147 0.7500; 0.3339 0.4999 0.9999; 0.5000 0.7538 0.0016; 0.3333 0.6660 0.2509; 0.5000 0.9166 0.2440; 0.3330 0.4993 0.5003; 0.5000 0.7490 0.4987; 0.3332 0.6638 0.7500; 0.6628 0.9981 0.0018; 0.8333 0.2497 0.0001; 0.6672 0.1670 0.2511; 0.8336 0.4168 0.2496; 0.6674 0.0005 0.4987; 0.8338 0.2505 0.5003; 0.6690 0.1679 0.7501; 0.8344 0.4170 0.7507; 0.6661 0.4999 0.9998; 0.8318 0.7509 0.9991; 0.6666 0.6660 0.2509; 0.8336 0.9169 0.2508; 0.6670 0.4993 0.5003; 0.8333 0.7501 0.4995; 0.6667 0.6638 0.7500; 0.8345 0.9179 0.7505", "N": "0.0000 0.9996 0.1939; 0.1665 0.2503 0.1941; 0.0000 0.1664 0.4441; 0.1663 0.4168 0.4436; 0.0000 0.9999 0.6946; 0.1654 0.2516 0.6942; 0.0000 0.1669 0.9441; 0.1664 0.4169 0.9444; 0.0000 0.5007 0.1939; 0.1672 0.7502 0.1935; 0.0000 0.6672 0.4440; 0.1664 0.9162 0.4450; 0.0000 0.5020 0.6939; 0.1698 0.7517 0.6937; 0.0000 0.6679 0.9434; 0.1678 0.9178 0.9426; 0.3305 0.0016 0.1984; 0.5000 0.2495 0.1937; 0.3334 0.1674 0.4452; 0.5000 0.4165 0.4441; 0.5000 0.2462 0.6936; 0.3326 0.1654 0.9424; 0.5000 0.4153 0.9437; 0.3332 0.4997 0.1939; 0.5000 0.7469 0.1983; 0.3326 0.6663 0.4452; 0.5000 0.9165 0.4489; 0.3326 0.4976 0.6942; 0.3349 0.6665 0.9422; 0.5000 0.9166 0.9660; 0.6695 0.0016 0.1984; 0.8335 0.2503 0.1941; 0.6666 0.1673 0.4452; 0.8337 0.4168 0.4436; 0.8346 0.2516 0.6942; 0.6674 0.1654 0.9424; 0.8336 0.4169 0.9444; 0.6668 0.4997 0.1939; 0.8328 0.7502 0.1935; 0.6674 0.6663 0.4452; 0.8336 0.9163 0.4450; 0.6674 0.4976 0.6942; 0.8302 0.7517 0.6937; 0.6651 0.6666 0.9422; 0.8322 0.9178 0.9426", "O": "0.3069 0.0136 0.6836; 0.5000 0.7222 0.6835; 0.6931 0.0136 0.6836"}}, "run_times": ["one phase's search with PET-MAD, and its r²SCAN+rVV10 relaxations in our DFT code, 2 runs (95 atoms): 491 to 1,293 s each on 8 vCPUs (AMD EPYC).", "one phase's r²SCAN+rVV10 relaxations in our DFT code as a clamped film, with starts and steps from PET-MAD (95 atoms): 116 s on 8 vCPUs (Intel Xeon).", "r²SCAN+rVV10 relaxations and responses to fields and strains, for 1 phase, in our DFT code (95 atoms): 867 s on 16 vCPUs (Intel Xeon).", "the phases relaxed again in r²SCAN, in our DFT code, with steps from PET-MAD (95 atoms): 86 s on 8 vCPUs (Intel Xeon).", "r²SCAN relaxations and responses to fields and strains, for 1 phase, in our DFT code (95 atoms): 472 s on 16 vCPUs (Intel Xeon).", "the phases relaxed again in PBEsol, in our DFT code, with steps from PET-MAD (95 atoms): 58 s on 8 vCPUs (Intel Xeon).", "PBEsol relaxations and responses to fields and strains, for 1 phase, in our DFT code (95 atoms): 435 s on 16 vCPUs (AMD EPYC).", "the phases relaxed again in LDA, in our DFT code, with steps from PET-MAD (95 atoms): 107 s on 8 vCPUs (Intel Xeon).", "LDA relaxations and responses to fields and strains, for 1 phase, in our DFT code (95 atoms): 245 s on 16 vCPUs (AMD EPYC).", "HSE06 single points in our DFT code, with a search for lower electronic states (95 atoms): 10 s on one H100."]}